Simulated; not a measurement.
{"formula": "GaSbTe3", "space_group": "P2_1/m", "property": "electronic permittivity and Born charges", "method": {"name": "HSE06 perturbation theory, with the ions held, on the structure from r²SCAN+rVV10", "program": "dft", "known_error": "In our tests of HSE06 on 19 crystals without moments, the electronic permittivity was typically 2% from the measured one, and at worst 35% too low."}, "notes": ["The structure's stability wasn't tested in HSE06.", "The values leave out spin–orbit coupling.", "The remaining notes are on the crystal's structure and ground state.", "Without spin–orbit coupling, a narrow gap in r²SCAN+rVV10 of a compound of Sb, Te, Hg or Tl can be too wide as well as too narrow."], "caution": "Some of these results are doubtful; see the notes after them.", "values": {"electronic_permittivity": null, "refractive_index": null, "principal_refractive_indices": null, "birefringence": null, "reflectance_below_the_gap": null, "electronic_polarisability_Å3_per_formula_unit": null, "electronic_permittivity_tensor": null, "born_charges_e": null}, "structure": {"cell": {"a": 6.896, "b": 4.231, "c": 11.515, "beta": 98.62}, "sites": [["Ga", "2e", 0.0194, 0.25, 0.2578], ["Sb", "2e", 0.4421, 0.25, 0.8255], ["Te", "2e", 0.1213, 0.25, 0.6342], ["Te", "2e", 0.3933, 0.25, 0.3248], ["Te", "2e", 0.7932, 0.25, 0.0538]], "relaxed_in": "r²SCAN+rVV10", "starting_structure": "a calculated one from the Alexandria database"}, "ground_state": {"method": "r²SCAN+rVV10", "program": "dft", "energy_above_hull_meV_per_atom": 45, "magnetic_order": "none"}, "notes_on_the_results": {"notes": ["The numbers that follow are only as calculated, and are too unsure to count as results. The response to a field didn't converge with the k-points of our usual mesh, and no finer one was run.", "Electronic permittivity ε∞, with the ions held: 15.67 along b, and from 9.49 to 13.44 in the plane of a and c, with a mean of 12.86. Well below the gap and above the vibrations, the mean gives a refractive index of 3.587, and the birefringence is 0.878. Light that passes straight through the layers has indices of 3.666 and 3.958, which differ by 0.293.", "Born charges in e, as means over directions: Ga +2.85 (principal values +1.22, +2.62 and +4.71), Sb +4.73 (principal values +2.53, +3.79 and +7.88), Te1 −1.75 (principal values −2.35, −2.15 and −0.76), Te2 −2.72 (principal values −4.11, −3.40 and −0.64), Te3 −3.11 (principal values −4.24, −3.04 and −2.04).", "Where the gap without exact exchange is narrow or closed, as it is here, HSE06's electronic permittivity can be far off."]}, "run_times": {"this_property": ["HSE06 single point (10 atoms, 30 k-points): 29 s on 16 vCPUs (Intel Xeon).", "HSE06 DFPT permittivity and Born charges with their ground state (10 atoms, 30 k-points): 25 min on 32 vCPUs (Intel Xeon).", "Together these used 13 vCPU-hours."]}}